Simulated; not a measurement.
{"formula": "YMgAl2", "space_group": "P4/mmm", "property": "electric field gradients and quadrupole couplings", "method": {"name": "r²SCAN", "program": "dft", "known_error": "In our tests on 74 crystals, 83 quadrupole couplings of various elements lay typically 10% from the measured ones, and within 25% four times in five, though small ones can be far off."}, "notes": ["The gradients are for atoms at rest. Vzz is the tensor's principal value of largest size. A coupling is the size of eQVzz/h, for the isotope's tabulated quadrupole moment Q (Stone, IAEA, INDC(NDS)-0833, 2021)."], "caution": "Some of these results are doubtful; see the notes after them.", "values": {"sites": {"Y": {"Vzz_1e21_V_per_m2": -1.33, "asymmetry": 0.0}, "Mg": {"Vzz_1e21_V_per_m2": 0.47, "asymmetry": 0.0, "isotope": "25Mg", "quadrupole_coupling_size_MHz": 2.27, "highest_NQR_line_MHz": 0.682}, "Al": {"Vzz_1e21_V_per_m2": 2.12, "asymmetry": 0.77, "Vzz_axis": "at right angles to c", "isotope": "27Al", "quadrupole_coupling_size_MHz": 7.51, "highest_NQR_line_MHz": 2.06}}}, "structure": {"cell": {"a": 4.391, "c": 4.321}, "sites": [["Y", "1a", 0, 0, 0], ["Mg", "1c", 0.5, 0.5, 0], ["Al", "2e", 0, 0.5, 0.5]], "relaxed_in": "r²SCAN", "starting_structure": "a calculated one from the Alexandria database"}, "ground_state": {"method": "r²SCAN", "program": "dft", "energy_above_hull_meV_per_atom": 79, "magnetic_order": "none"}, "notes_on_the_results": {"notes": ["By Löwdin's projections, Al's p orbital along the axis of Vzz holds 0.74 electrons, and the two across it 0.88 each on average. These counts move charge from anions to cations, so they compare only between sites with like neighbours, and to about 0.03 electron. In our tests an imbalance of under 0.2 electron followed the gradient poorly.", "At Y and Mg, a coarser mesh of k-points may change the gradient by up to a quarter, or by 0.04 × 10²¹ V/m² where it is small."]}, "run_times": {"this_property": ["r²SCAN single point with electric field gradients (4 atoms, 11,664 k-points): 7 s on 16 vCPUs (AMD EPYC).", "r²SCAN single point with electric field gradients (4 atoms, 4,394 k-points): 16 s on 4 vCPUs (AMD EPYC).", "r²SCAN single point (4 atoms, 2,592 k-points): 13 s on 4 vCPUs (AMD EPYC).", "Together these used 3.8 vCPU-minutes."]}}